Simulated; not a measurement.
{"formula": "C6H4BCl3N2Se", "space_group": "C2/m", "property": "spin–orbit splittings at the band edges", "method": {"name": "r²SCAN with spin–orbit coupling", "program": "dft", "known_error": "In our tests on 11 semiconductors with no atom heavier than tellurium, r²SCAN's split-off energies were typically 5% under the measured ones (in Carrier and Wei, arXiv:cond-mat/0403409), while its gaps are usually too narrow, and its spin splittings have had only one test against measurement (Sakano et al., arXiv:1205.3005)."}, "notes": ["The bands, and so the gap, were made self-consistent with spin–orbit coupling, with no atom moved.", "The crystal has an inversion, which with time reversal keeps every level twofold, so no band's spins are split.", "Coordinates of k are in the reciprocal axes of the conventional cell."], "caution": "The crystal's structure or ground state is in some doubt; see the notes after the results.", "structure": {"cell": {"a": 15.213, "b": 7.127, "c": 9.992, "beta": 118.51}, "sites": [["C", "4i", 0.129, 0, 0.4302], ["C", "4i", 0.1479, 0, 0.3044], ["C", "4i", 0.2087, 0, 0.5738], ["C", "4i", 0.2498, 0, 0.3311], ["C", "4i", 0.3086, 0, 0.5985], ["C", "4i", 0.3304, 0, 0.4803], ["H", "4i", 0.0529, 0, 0.411], ["H", "4i", 0.1951, 0, 0.6707], ["H", "4i", 0.3698, 0, 0.7143], ["H", "4i", 0.4068, 0, 0.5007], ["B", "4i", 0.351, 0, 0.1831], ["N", "4i", 0.0769, 0, 0.1585], ["N", "4i", 0.2556, 0, 0.201], ["Se", "4i", 0.1306, 0, 0.0366], ["Cl", "4i", 0.3098, 0, 0.9751], ["Cl", "8j", 0.0741, 0.2878, 0.7262]], "relaxed_in": "r²SCAN+rVV10", "starting_structure": "a measured one from the Crystallography Open Database"}, "values": {"r²SCAN_gap_without_the_coupling_eV": 1.73, "r²SCAN_gap_with_the_coupling_eV": 1.72, "valence_top_at": "Γ", "conduction_bottom_at": "zone-boundary point k = (0, 0, 0.5)", "valence_spin_splitting_meV": 0, "valence_spin_splitting_coefficient_α_eV_Å": 0, "conduction_spin_splitting_meV": 0, "conduction_spin_splitting_coefficient_α_eV_Å": 0}, "ground_state": {"method": "r²SCAN+rVV10", "program": "dft", "energy_above_hull_meV_per_atom": 269, "magnetic_order": "none"}, "notes_on_the_results": {"notes": ["Without the coupling, neither edge is a threefold level that lies clear of the other bands, so no split-off energy is given.", "The remaining notes are on the crystal's structure and ground state.", "In our tests on crystals of molecules, so narrow a gap in r²SCAN+rVV10 was typically 25 to 40% narrower than HSE06's, which may itself be too narrow."]}, "run_times": {"this_property": ["r²SCAN single point (34 atoms, 30 k-points): 19 s on 4 vCPUs (AMD EPYC).", "r²SCAN single point (34 atoms, 100 k-points): 10 s on 16 vCPUs (AMD EPYC).", "r²SCAN single point with band energies, 3 runs (34 atoms, 30 k-points): from 10 s (bands at 17 k-points) to 14 s (bands at 53 k-points) on 16 vCPUs (AMD EPYC), summing to 38 s.", "r²SCAN+SOC single point with band energies (34 atoms, 30 k-points, with a search for the band edges over many further k-points): 42 s on 16 vCPUs (AMD EPYC).", "Together these used 25 vCPU-minutes."]}}